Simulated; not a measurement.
{"formula": "Ca4Fe3CrO10", "space_group": "P2_1/c", "property": "Bader charges", "method": {"name": "r²SCAN+U (U = 2.5 eV on Fe and 1 eV on Cr), with Bader's analysis of the density", "program": "our DFT code", "known_error": "In our tests on over 100 crystals, our DFT code's and VASP's mean charges of an element differed by 0.01 e in the median, and by about 0.3 e at most, in perchlorates, where our DFT code's match a calculation with all the electrons."}, "notes": ["Sites are numbered by element in the order of the structure's list, and are given only where an element's atoms differ by 0.05 e or more.", "A Bader charge is not an oxidation state: in a salt it's usually smaller, and in an alloy it also counts how the atoms share the space.", "Our own script averages the atoms' charges, and gives any maximum of the density on a bond between two like atoms of a non-metal or metalloid to those atoms.", "The remaining notes are on the crystal's structure and ground state.", "In our tests on oxides, the gap in r²SCAN with a U missed measured ones by 0.5 eV on average, and was about as often too wide as too narrow.", "r²SCAN+U can choose the wrong magnetic order, or give one to a crystal that really has none."], "structure": {"cell": {"a": 5.587, "b": 5.425, "c": 15.642, "beta": 110.85}, "sites": [["Ca", "4e", 0.0845, 0.0262, 0.6076], ["Ca", "4e", 0.3711, 0.0256, 0.8927], ["Fe", "2a", 0, 0, 0], ["Fe", "4e", 0.3164, 0.5547, 0.7516], ["Cr", "2d", 0.5, 0, 0.5], ["O", "4e", 0.0641, 0.0298, 0.1423], ["O", "4e", 0.2497, 0.7299, 0.0179], ["O", "4e", 0.2874, 0.2319, 0.0178], ["O", "4e", 0.2917, 0.0253, 0.3637], ["O", "4e", 0.3762, 0.5977, 0.2499]], "relaxed_in": "r²SCAN+U (U = 2.5 eV on Fe and 1 eV on Cr)", "starting_structure": "a calculated one from the Materials Project"}, "values": {"mean_charges_e": {"Ca": 1.59, "Fe": 1.8, "Cr": 1.86, "O": -1.36}, "charges_of_unlike_sites_e": {"Fe1": 1.88, "Fe2": 1.76}, "mean_basin_volumes_Å3": {"Ca": 11.6, "Fe": 9.1, "Cr": 7.5, "O": 14.0}}, "ground_state": {"method": "r²SCAN+U", "program": "our DFT code", "energy_above_hull_meV_per_atom": 9, "magnetic_order": "antiferromagnetic"}, "run_times": {"this_property": ["Our DFT code, r²SCAN+U single point with Bader charges (36 atoms, 100 k-points, spin-polarised): 2.0 min on 16 vCPUs (AMD EPYC)."]}}